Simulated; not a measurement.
{"formula": "RbMgAlH6", "space_group": "Imma", "property": "electric field gradients and quadrupole couplings", "method": {"name": "r²SCAN", "program": "dft", "known_error": "In our tests on 74 crystals, 83 quadrupole couplings of various elements lay typically 10% from the measured ones, and within 25% four times in five, though small ones can be far off."}, "notes": ["The gradients are for atoms at rest. Vzz is the tensor's principal value of largest size. A coupling is the size of eQVzz/h, for the isotope's tabulated quadrupole moment Q (Stone, IAEA, INDC(NDS)-0833, 2021). A site's number counts its element's sites in the structure's order.", "Our tests had no ²H.", "The remaining notes are on the crystal's structure and ground state.", "The gap in r²SCAN is typically 20 to 30% too narrow, by our tests."], "values": {"sites": {"Rb": {"Vzz_1e21_V_per_m2": 0.74, "asymmetry": 0.36, "isotope": "87Rb", "quadrupole_coupling_size_MHz": 2.4, "highest_NQR_line_MHz": 1.22}, "Mg": {"Vzz_1e21_V_per_m2": -1.1, "asymmetry": 0.41, "isotope": "25Mg", "quadrupole_coupling_size_MHz": 5.28, "highest_NQR_line_MHz": 1.54}, "Al": {"Vzz_1e21_V_per_m2": 1.56, "asymmetry": 0.02, "Vzz_axis": "towards a neighbouring H", "isotope": "27Al", "quadrupole_coupling_size_MHz": 5.54, "highest_NQR_line_MHz": 1.66}, "H1": {"Vzz_1e21_V_per_m2": 1.24, "asymmetry": 0.15, "isotope": "2H", "quadrupole_coupling_size_MHz": 0.086, "highest_NQR_line_MHz": 0.067}, "H2": {"Vzz_1e21_V_per_m2": 0.53, "asymmetry": 0.46, "isotope": "2H", "quadrupole_coupling_size_MHz": 0.037, "highest_NQR_line_MHz": 0.032}, "H3": {"Vzz_1e21_V_per_m2": 0.85, "asymmetry": 0.27, "isotope": "2H", "quadrupole_coupling_size_MHz": 0.059, "highest_NQR_line_MHz": 0.048}}}, "structure": {"cell": {"a": 6.675, "b": 6.893, "c": 9.497}, "sites": [["Rb", "4e", 0, 0.25, 0.6119], ["Mg", "4a", 0, 0, 0], ["Al", "4c", 0.25, 0.25, 0.25], ["H", "4e", 0, 0.25, 0.2994], ["H", "4e", 0, 0.25, 0.9135], ["H", "16j", 0.2159, 0.0721, 0.1261]], "relaxed_in": "r²SCAN", "starting_structure": "a guess, made by putting other elements into another crystal's structure, and relaxing or resizing it with learned potentials"}, "ground_state": {"method": "r²SCAN", "program": "dft", "energy_above_hull_meV_per_atom": 0, "magnetic_order": "none"}, "notes_on_the_results": {"notes": ["Among the atoms of Al, Vzz lies along 2 different directions.", "By Löwdin's projections, Al's p orbital along the axis of Vzz holds 0.56 electrons, and the two across it 0.71 each on average. These counts move charge from anions to cations, so they compare only between sites with like neighbours, and to about 0.03 electron. In our tests an imbalance of under 0.2 electron followed the gradient poorly."]}, "run_times": {"this_property": ["r²SCAN single point with electric field gradients (18 atoms, 192 k-points): 15 s on 4 vCPUs (Intel Xeon).", "r²SCAN single point (18 atoms, 192 k-points): 16 s on 4 vCPUs (Intel Xeon).", "Together these used 2.1 vCPU-minutes."]}}